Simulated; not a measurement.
{"material": "amorphous SiO₂/largely crystalline HfO₂ with an oxide layer of 50% Bi and 50% Ca", "family": "dipole layers between amorphous silica and largely crystalline hafnia", "design": {"dopant": "Ca", "codopant": "Bi", "share": 50}, "added_cations_1e14_per_cm2": {"Bi": 3.63, "Ca": 3.63}, "method": "Learned potentials made this structure. NEP89 quenched the two films, and PET-MAD relaxed them, and then, with every mass set to 25 u, melted the middle of the stack at 5000 K, held it at 3200 K for 4.5 ps, cooled it to 1400 K in 9 ps and then to 100 K, and relaxed it. r²SCAN at 500 eV (PAW, Γ point, dipole correction) then relaxed it for up to 12 steps, towards 0.12 eV/Å. Atoms tagged 0 stayed where the potentials put them, and those tagged 2 moved as one body. The undoped stacks' and crystalline oxides' values were calculated beforehand in the DFT code, with the same PAW files. A threshold shift is the vacuum step of a blank, which is the same stack with a layer of HfO₂, less this stack's.", "check_against_measurements": "This method missed its check: for six elements, differences between mean shifts were 0.32 V off, where 0.25 was allowed and predicting no change gives 0.44. That supports a large change's direction, and not its size. The other quantities are unchecked. No measured shift was compared for Bi. No measured shift was compared for Ca.", "limits": "There is no silicon channel, gate metal or fixed charge, and the layer was put at the interface by hand. The potentials have no explicit long-range electrostatics. PET-MAD's energies favour large dipoles more than r²SCAN's do, so it probably exaggerates differences between layers. The slab's free faces can set its gap. The melt's height is fixed by an assumed volume for each oxide, which the added thickness mostly repeats.", "note": "This is one small glass. Its step scatters from glass to glass by 0.6 to 1.2 V, depending on the layer, so only the mean of many is a prediction. A state's shares are as the DFT code divides it among the atoms, and another division would give other shares.", "zero_of_the_shifts": "The blank only adds HfO₂ to HfO₂, which should shift nothing, yet its vacuum step lies 0.26 ± 0.05 V from that of the stack with no layer, for an unknown cause. So the zero of these shifts is unsure by about that much, and those from the blank were mostly more negative than the measured ones.", "threshold_shift_of_all_cells_V": {"mean": -0.897, "standard_error": 0.081, "cells": 127, "mean_from_the_stack_with_no_layer": -0.626}, "r2SCAN": {"vacuum_step_hafnia_less_silica_eV": 0.645, "slab_gap_eV": 2.683, "highest_filled_state_shares": {"O": 0.95, "Si": 0.0, "Hf": 0.05, "Ca": 0.0, "Bi": 0.0}, "lowest_empty_state_shares": {"O": 0.47, "Si": 0.03, "Hf": 0.01, "Ca": 0.01, "Bi": 0.48}, "threshold_shift_V": -1.613, "largest_force_left_eV_per_angstrom": 0.112, "dopants": {"Bi": {"effective_coordination_number": 3.72, "oxygen_bond_angstrom": 2.2, "share_of_its_oxygens_on_Si": 0.46, "share_of_its_oxygens_on_Hf": 0.38}, "Ca": {"effective_coordination_number": 5.19, "oxygen_bond_angstrom": 2.374, "share_of_its_oxygens_on_Si": 0.43, "share_of_its_oxygens_on_Hf": 0.65}}, "Si_O_Si_bridges": 41, "oxygens_on_one_Si": 14, "O_O_bonds": 0}, "structure_from_the_learned_potentials": {"cell_angstrom": [10.5, 10.5, 29.0], "elements": "O O O Si O O Si O O Si Si Si O O Si Si O Si O Si O Si Si Si O O Si O Si O O O Si Si O O Si O O Si O O Si O O O O O O O O O O Si O Si Si O O Si O O O O O O O O Si O O O O Hf Hf O O O O O O O O Hf Hf O O Hf O O O Hf O O O O Hf Hf O O O O Hf O Hf O O O Hf O Hf Hf O O O O O Hf Hf Hf O O O Hf Hf O O Hf O Hf O O O Hf O Hf O O O O Hf O Hf O Ca O O O Bi O O Bi O Ca O Ca O O O Bi Bi Ca", "tags": "011011110011110001000010000011011101011110111101000011001110011110001010212112212221211212111111112222111222212212111221122122111222221121122211111111111111111111", "positions_angstrom": [[9.99, 1.163, 5.357], [5.763, 9.446, 10.57], [6.608, 4.586, 14.89], [6.334, 0.602, 7.147], [10.268, 8.232, 9.339], [9.093, 10.172, 17.618], [9.02, 0.619, 16.314], [0.514, 0.003, 10.232], [8.33, 4.993, 7.85], [7.31, 4.896, 9.114], [1.17, 2.814, 8.787], [4.43, 8.833, 9.82], [9.061, 6.76, 11.653], [0.417, 3.531, 10.062], [10.016, 8.405, 7.738], [2.273, 7.023, 6.967], [2.165, 5.665, 6.069], [7.824, 5.914, 11.222], [5.89, 4.426, 8.433], [10.462, 2.546, 6.146], [2.137, 4.033, 8.139], [7.879, 7.685, 5.924], [4.002, 3.898, 11.514], [8.198, 4.75, 6.233], [9.816, 9.944, 7.237], [5.176, 10.099, 6.595], [4.969, 8.501, 6.817], [7.59, 0.715, 6.129], [6.006, 1.776, 12.014], [7.042, 6.356, 9.851], [8.616, 7.689, 7.362], [4.851, 2.566, 11.159], [1.138, 4.38, 11.278], [10.079, 9.224, 10.623], [2.608, 6.528, 8.492], [8.014, 4.322, 10.514], [9.007, 10.452, 5.912], [2.343, 0.504, 12.039], [4.056, 5.02, 10.355], [7.087, 10.285, 10.11], [2.455, 3.558, 11.792], [3.49, 7.952, 6.373], [6.213, 4.475, 13.338], [0.018, 8.873, 12.16], [8.481, 9.633, 10.577], [3.507, 10.245, 15.462], [8.546, 9.016, 5.16], [0.058, 4.463, 12.426], [6.987, 0.029, 8.512], [0.841, 7.789, 7.016], [8.214, 6.169, 5.39], [1.482, 3.083, 5.786], [1.894, 8.059, 14.588], [3.126, 10.056, 17.108], [6.249, 7.796, 6.079], [5.566, 3.624, 7.035], [3.041, 6.262, 10.016], [6.846, 5.698, 12.505], [2.16, 1.718, 9.439], [2.477, 4.132, 6.554], [10.492, 2.224, 7.729], [7.112, 1.222, 10.939], [3.796, 7.565, 10.638], [3.232, 9.919, 9.73], [5.533, 0.704, 13.07], [5.664, 2.043, 7.347], [4.088, 3.887, 6.406], [4.992, 8.235, 8.406], [2.11, 0.409, 10.467], [6.736, 4.058, 5.986], [1.67, 5.868, 10.829], [9.41, 3.754, 5.803], [3.411, 0.361, 21.826], [8.371, 0.485, 19.609], [1.999, 5.618, 22.311], [0.682, 7.303, 17.24], [4.078, 0.524, 17.972], [8.62, 2.119, 23.79], [8.622, 9.115, 23.792], [7.407, 6.64, 17.624], [0.884, 0.368, 22.025], [6.135, 3.869, 22.026], [0.562, 9.119, 23.837], [8.242, 3.86, 19.62], [9.916, 0.367, 23.418], [4.95, 2.539, 15.945], [7.307, 9.282, 20.247], [2.0, 9.118, 22.311], [4.297, 6.796, 15.38], [8.621, 5.619, 23.793], [7.273, 2.132, 20.268], [2.813, 3.962, 19.103], [10.455, 0.031, 19.661], [4.627, 3.345, 18.764], [7.186, 5.539, 20.206], [7.204, 3.584, 17.712], [3.309, 7.238, 19.385], [0.637, 3.397, 15.572], [8.663, 7.362, 21.833], [3.37, 9.116, 23.784], [8.664, 0.363, 21.835], [0.561, 2.119, 23.838], [0.408, 8.932, 18.596], [1.967, 8.662, 19.875], [2.359, 6.778, 16.083], [6.136, 0.37, 22.025], [3.41, 3.865, 21.828], [0.882, 3.868, 22.023], [4.663, 7.368, 23.412], [9.487, 2.288, 19.192], [7.251, 9.119, 22.318], [1.998, 2.119, 22.31], [6.649, 0.51, 18.5], [5.809, 2.118, 23.839], [2.342, 5.618, 20.166], [1.676, 1.929, 14.764], [1.602, 3.301, 17.541], [4.663, 0.367, 23.411], [9.916, 3.867, 23.417], [9.412, 6.28, 17.465], [1.956, 2.318, 19.977], [0.885, 7.367, 22.024], [6.136, 7.369, 22.027], [5.692, 2.037, 17.702], [4.663, 3.868, 23.412], [5.81, 5.617, 23.84], [9.467, 4.657, 16.247], [8.024, 3.373, 15.738], [5.221, 7.765, 19.358], [7.25, 2.119, 22.317], [3.368, 2.116, 23.781], [3.37, 5.619, 23.782], [0.563, 5.617, 23.837], [9.915, 7.367, 23.417], [3.174, 8.458, 17.447], [7.275, 7.389, 19.499], [3.412, 7.364, 21.826], [7.594, 1.408, 16.082], [9.295, 7.81, 18.99], [8.66, 3.866, 21.835], [7.25, 5.619, 22.319], [5.81, 9.12, 23.839], [0.73, 1.642, 18.538], [1.57, 5.152, 15.248], [5.065, 10.183, 19.924], [9.398, 2.951, 14.35], [6.414, 8.668, 15.075], [9.445, 10.315, 14.949], [4.522, 8.503, 14.221], [6.837, 3.023, 12.797], [3.34, 5.808, 17.84], [3.809, 1.787, 14.363], [9.201, 7.366, 14.649], [1.177, 10.196, 13.885], [1.542, 10.452, 17.452], [5.518, 5.556, 16.901], [4.628, 4.412, 12.959], [9.66, 5.045, 18.915], [10.074, 1.859, 16.646], [8.089, 8.962, 13.879], [0.197, 6.835, 13.228], [9.113, 2.834, 12.101]]}, "structure_after_r2SCAN": {"cell_angstrom": [10.5, 10.5, 29.0], "elements": "O O O Si O O Si O O Si Si Si O O Si Si O Si O Si O Si Si Si O O Si O Si O O O Si Si O O Si O O Si O O Si O O O O O O O O O O Si O Si Si O O Si O O O O O O O O Si O O O O Hf Hf O O O O O O O O Hf Hf O O Hf O O O Hf O O O O Hf Hf O O O O Hf O Hf O O O Hf O Hf Hf O O O O O Hf Hf Hf O O O Hf Hf O O Hf O Hf O O O Hf O Hf O O O O Hf O Hf O Ca O O O Bi O O Bi O Ca O Ca O O O Bi Bi Ca", "tags": "011011110011110001000010000011011101011110111101000011001110011110001010212112212221211212111111112222111222212212111221122122111222221121122211111111111111111111", "positions_angstrom": [[9.99, 1.163, 5.357], [5.743, 9.428, 10.564], [6.29, 4.678, 14.731], [6.334, 0.602, 7.147], [10.209, 8.202, 9.335], [8.592, 10.158, 17.202], [8.578, 0.619, 15.916], [0.501, -0.035, 10.137], [8.33, 4.993, 7.85], [7.31, 4.896, 9.114], [1.148, 2.834, 8.775], [4.41, 8.831, 9.811], [8.722, 6.859, 11.802], [0.304, 3.597, 9.946], [10.016, 8.405, 7.738], [2.273, 7.023, 6.967], [2.165, 5.665, 6.069], [7.591, 5.976, 11.21], [5.89, 4.426, 8.433], [10.462, 2.546, 6.146], [2.137, 4.033, 8.139], [7.879, 7.685, 5.924], [3.817, 3.839, 11.387], [8.198, 4.75, 6.233], [9.816, 9.944, 7.237], [5.176, 10.099, 6.595], [4.969, 8.501, 6.817], [7.59, 0.715, 6.129], [5.836, 1.781, 11.94], [7.0, 6.389, 9.747], [8.616, 7.689, 7.362], [4.687, 2.528, 11.027], [0.987, 4.422, 11.199], [10.033, 9.234, 10.591], [2.608, 6.528, 8.492], [7.921, 4.375, 10.546], [9.007, 10.452, 5.912], [2.262, 0.477, 11.992], [3.962, 5.005, 10.287], [7.043, 10.307, 10.11], [2.269, 3.511, 11.628], [3.49, 7.952, 6.373], [5.91, 4.503, 13.202], [-0.081, 8.864, 12.105], [8.456, 9.702, 10.547], [3.067, 10.297, 15.188], [8.546, 9.016, 5.16], [-0.106, 4.477, 12.321], [6.987, 0.029, 8.512], [0.841, 7.789, 7.016], [8.214, 6.169, 5.39], [1.482, 3.083, 5.786], [1.509, 8.096, 14.426], [2.608, 10.13, 16.807], [6.249, 7.796, 6.079], [5.566, 3.624, 7.035], [2.981, 6.277, 10.026], [6.423, 5.743, 12.312], [2.116, 1.726, 9.424], [2.477, 4.132, 6.554], [10.492, 2.224, 7.729], [7.005, 1.256, 10.902], [3.757, 7.574, 10.634], [3.225, 9.928, 9.689], [5.346, 0.698, 12.958], [5.664, 2.043, 7.347], [4.088, 3.887, 6.406], [4.992, 8.235, 8.406], [2.07, 0.394, 10.418], [6.736, 4.058, 5.986], [1.593, 5.904, 10.811], [9.41, 3.754, 5.803], [2.738, 0.385, 21.396], [7.769, 0.515, 19.196], [1.326, 5.642, 21.881], [0.27, 7.308, 17.008], [3.484, 0.657, 17.679], [7.946, 2.143, 23.36], [7.948, 9.139, 23.361], [6.893, 6.691, 17.234], [0.21, 0.392, 21.595], [5.462, 3.893, 21.596], [-0.111, 9.143, 23.407], [7.704, 3.921, 19.249], [9.242, 0.391, 22.988], [4.483, 2.651, 15.691], [6.702, 9.314, 19.823], [1.327, 9.141, 21.881], [3.912, 6.819, 15.16], [7.947, 5.643, 23.363], [6.623, 2.16, 19.804], [2.268, 3.978, 18.881], [9.857, 0.073, 19.268], [4.095, 3.444, 18.49], [6.531, 5.548, 19.778], [6.691, 3.602, 17.363], [2.747, 7.287, 19.138], [0.252, 3.466, 15.307], [7.99, 7.386, 21.403], [2.696, 9.139, 23.354], [7.99, 0.387, 21.404], [-0.112, 2.142, 23.408], [-0.142, 8.972, 18.236], [1.415, 8.76, 19.54], [2.002, 6.812, 15.941], [5.462, 0.394, 21.595], [2.737, 3.889, 21.397], [0.209, 3.892, 21.593], [3.99, 7.392, 22.982], [8.915, 2.327, 18.81], [6.578, 9.143, 21.888], [1.325, 2.143, 21.88], [6.094, 0.482, 18.031], [5.136, 2.142, 23.409], [1.664, 5.671, 19.774], [1.319, 2.012, 14.482], [1.107, 3.335, 17.255], [3.989, 0.391, 22.981], [9.242, 3.891, 22.987], [8.899, 6.387, 17.03], [1.367, 2.316, 19.648], [0.212, 7.391, 21.594], [5.463, 7.393, 21.597], [5.148, 2.112, 17.46], [3.99, 3.891, 22.982], [5.137, 5.641, 23.41], [9.089, 4.649, 15.988], [7.651, 3.352, 15.49], [4.663, 7.764, 19.022], [6.577, 2.143, 21.887], [2.695, 2.14, 23.351], [2.697, 5.643, 23.352], [-0.11, 5.64, 23.407], [9.242, 7.391, 22.986], [2.731, 8.546, 17.175], [6.753, 7.408, 19.111], [2.739, 7.387, 21.396], [7.177, 1.403, 15.636], [8.751, 7.867, 18.597], [7.987, 3.89, 21.404], [6.577, 5.642, 21.889], [5.136, 9.144, 23.408], [0.165, 1.666, 18.198], [1.143, 5.27, 14.977], [4.486, 10.154, 19.498], [9.061, 3.003, 14.085], [6.09, 8.658, 14.868], [9.073, 10.325, 14.569], [4.204, 8.535, 14.041], [6.602, 3.08, 12.686], [2.87, 5.833, 17.587], [3.437, 1.792, 14.08], [8.931, 7.32, 14.749], [0.859, 10.23, 13.794], [1.005, 10.473, 17.061], [5.055, 5.459, 16.713], [4.33, 4.344, 12.867], [9.044, 5.158, 18.542], [9.6, 1.88, 16.298], [7.792, 8.766, 13.695], [0.012, 6.801, 13.304], [8.944, 2.803, 11.957]]}, "run_times": ["melt and quench of 2 cells with the learned potential PET-MAD, 64 runs (162 atoms): 3,067 to 6,773 s each on 4 vCPUs (AMD EPYC, Intel Xeon).", "r²SCAN relaxation, 128 runs (162 atoms): 112 to 903 s each on 16 vCPUs (AMD EPYC, Intel Xeon).", "HSE06 single point, 4 runs (162 atoms): 463 to 796 s each on 16 vCPUs (AMD EPYC)."]}